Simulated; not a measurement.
{"formula": "Cu2MoS4", "space_group": "P-42m", "property": "point defect", "of": {"defect": "Ta on Mo's site"}, "method": {"name": "HSE06 supercell at one k-point, with the atoms held where r²SCAN+rVV10 left them after a search in PBEsol, and corrected for its size", "program": "VASP 6.6.1, with our DFT code for the band gap and the permittivities, and pydefect 0.10.1 for the correction"}, "notes": ["Charges from +1 to −1 were calculated, in a supercell of 56 atoms whose images lie 10.7 Å apart. There, at one mean-value k-point, away from Γ, VASP relaxed nine defect structures with PBEsol, and then, with r²SCAN+rVV10, the best at each charge that the defect held. A relaxation stops, often at its first step in the second functional, once it is predicted to gain under 4 meV more in the first or 8 meV in the second, and that gain is counted. One that runs out of steps may have up to 50 meV left. The size correction (after Kumagai and Oba) uses a static permittivity of 5.0 to 7.7 by axis.", "Where Ta has a partly filled d or f shell, its levels are less sure, since its structures and spins come from semilocal functionals, and a hybrid too can misplace such a shell.", "Only the nearest neighbours are listed, so longer bonds may be left out.", "The remaining notes are on the crystal's structure and ground state.", "r²SCAN+rVV10 puts Cu's and Ag's filled d levels too high, so such a compound's gap is typically 0.6 to 1.1 eV too narrow, and can close."], "values": {"host_band_gap_eV": 1.83, "stable_charges": [0, -1], "transition_levels": [{"charges": "0/-1", "above_valence_band_eV": 0.45, "below_conduction_band_eV": 1.38}]}, "structure": {"cell": {"a": 5.36, "c": 5.166}, "sites": [["Cu", "2e", 0.5, 0, 0], ["Mo", "1a", 0, 0, 0], ["S", "4n", 0.2404, 0.2404, 0.2494]], "relaxed_in": "r²SCAN+rVV10", "starting_structure": "a calculated one from the Alexandria database"}, "ground_state": {"method": "r²SCAN+rVV10", "program": "our DFT code", "energy_above_hull_meV_per_atom": 75, "magnetic_order": "none"}, "notes_on_the_results": {"notes": ["VASP then ran HSE06 on three of the defect's structures and on the perfect cell, with the atoms held. Those are the states that were stable in r²SCAN or might become so, with any other spin that lay lowest in PBEsol but that neither of the two could hold, and the hybrid hasn't tested any other charge. The valence-band top is the perfect cell's highest level, moved by r²SCAN's step from its k-point to the true top, and the gap of 1.8 eV is HSE06's by our DFT code.", "As the Fermi level rises through the gap, the defect's charge goes from 0 to −1. (0/−1) lies 0.45 eV above the valence-band top and 1.38 eV below the conduction-band bottom. No positive state was found to be stable in the gap (though the crossing (+1/0) lies only 0.15 eV inside the valence band).", "Counting from the valence-band top, the study from r²SCAN+rVV10's energies, in the same gap, has (0/−1) at 0.76 eV.", "At a charge of −1, it has 4 S at 2.30 Å and 4 Cu at 2.71 Å, where Mo had 4 S at 2.23 Å and 4 Cu at 2.68 Å. At a charge of 0, with one unpaired electron and 47% of the atoms' spin on two S and four Cu, it has 4 S at 2.30 Å and 4 Cu at 2.72 Å, where Mo had 4 S at 2.23 Å and 4 Cu at 2.68 Å.", "The remaining notes are on the crystal's structure and ground state.", "Another structure of this formula, one built by analogy with a form of Cu₂WS₄, in space group I-42m, lies 7 meV per atom below the crystal."], "on_the_method": {"known_error": "Only two deep acceptors' levels were checked, which were 0.06 and 0.13 eV deeper than measured."}}, "run_times": {"this_property": ["Our DFT code, r²SCAN single point, 2 runs (7 atoms): 6 s (54 k-points) and 12 s (250 k-points) on 4 vCPUs (AMD EPYC).", "Our DFT code, r²SCAN single point with band energies, 2 runs (7 atoms, 54 k-points): 8 s (bands at 62 k-points) and 10 s (bands at 24 k-points) on 4 vCPUs (AMD EPYC).", "Our DFT code, HSE06 single point with band energies (7 atoms, 108 k-points, bands at 7 k-points): 61 s on 16 vCPUs (AMD EPYC).", "Our DFT code, r²SCAN single point with band energies (7 atoms, 128 k-points, bands at 4 k-points): 7 s on 4 vCPUs (Intel Xeon).", "Our DFT code, r²SCAN DFPT Γ-point phonons, permittivity and Born charges with their ground state (7 atoms, 96 k-points, further k-points of its own for the field's response): 15 s on 16 vCPUs (AMD EPYC).", "pydefect, finite-size charge corrections, 17 runs: 2 s each on 4 vCPUs (AMD EPYC), summing to 34 s.", "Its runs, timed or not, include those on the perfect crystal, and the semilocal search for the defect's structures."]}}